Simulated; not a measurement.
{"material": "amorphous Sb₂₄Ge₈S₆₈", "family": "infrared chalcogenide glasses", "design": {"base": "S", "second": "Sb", "second_percent": 24, "third": "Ge", "third_percent": 8, "fourth": null, "fourth_percent": 0}, "nominal_atomic_percent": {"Ge": 8.0, "S": 68.0, "Sb": 24.0}, "method": "One cell of this glass, which learned potentials quenched from the melt and DFT then relaxed. One cell's values scatter about the glass's. The melts were cooled under a load, which was chosen to bring six trial glasses near their measured densities. So fast a quench leaves more disorder than a real glass has, and the composition may really crystallise or unmix. VASP then calculated the cells in r²SCAN+rVV10 at one k-point, without spin. A cell counts as relaxed if no force is over 0.15 eV/Å. A learned potential proposes how the ions follow a strain or a field, and directions in which it slides are pinned. That can leave one cell's modulus a fifth too high. The moduli are Voigt's averages, an upper bound. Neighbours are counted within 0.4 Å of the sum of their covalent radii but not across four-membered rings, and their means are over the atoms. The mean bond length averages each kind of bond's median. The formation energy is from the elements' crystals and molecules, whose runs had their own cutoff and k-meshes, with no correction. The electrons' responses are plain r²SCAN's. The spectrum is of independent electrons on a finer mesh, with the empty bands raised by HSE06's shift. Tauc's line is fitted where α is 100,000 to 400,000 per cm. The index is at 1550 nm, from that spectrum alone. The index leaves out the defects' absorption, below the Tauc gap or under 0.25 eV in r²SCAN. A nearly gapless cell's index can be a fifth from the others'.", "check_against_measurements": {"summary": "Against measurements on chalcogenide films and glasses, this method's mean error, and its root-mean-square error in a change, were: density 3% low and 4% (32 cases, and 1 with no value); Young's modulus 14% low and 20% (32 cases); index 7% high and 11% (18 cases); dielectric constant κ 4% high and 24% (8 cases, and 2 with no value); Tauc gap 22% low and 29% (27 cases). Over amorphous materials of all sorts, they were 1% high and 2% for 50 bond lengths, and 1% high and 13% for 53 coordination numbers. Between like materials the Tauc gap did no better than predicting no change. There were too few cases to judge dielectric constant κ. No formation energy or thermal conductivity was compared.", "properties": {"density": {"bar": "met", "least_change_taken_as_resolved": "10%"}, "Young's modulus": {"bar": "missed, with an error in a change of 20%, against a bar of 13% and 44% for predicting no change", "least_change_taken_as_resolved": "22%"}, "refractive index": {"bar": "missed, with an error in a change of 11%, against a bar of 3.5% and 22% for predicting no change", "least_change_taken_as_resolved": "13%"}, "mean bond length": {"bar": "missed, with an error in a change of 2.7% among films, against a bar of 2% and 22% for predicting no change", "least_change_taken_as_resolved": "4%"}, "mean coordination number": {"bar": "missed, with an error in a change of 13% (15% among films), against a bar of 10% and 69% for predicting no change", "least_change_taken_as_resolved": "17%"}}, "failed": {"Tauc gap, between like materials": "an error in a change of 29%, against a bar of 9% and 24% for predicting no change"}}, "atoms_in_the_cell": {"Ge": 8, "S": 68, "Sb": 24}, "density_g_per_cm3": 3.538, "youngs_modulus_gpa": 19.492, "mean_coordination": 2.56, "mean_bond_length_angstrom": 2.384, "formation_energy_ev_per_atom": -0.173, "refractive_index": 2.563, "tauc_gap_ev": 1.981, "bulk_modulus_gpa": 16.107, "shear_modulus_gpa": 7.507, "electronic_dielectric_constant": 6.71, "hse06_gap_between_levels_at_gamma_ev": 1.301, "failures": [], "structure_from_the_learned_potential": {"cubic_cell_side_angstrom": 13.81, "positions_angstrom": {"Ge": [[2.748, 6.482, 10.615], [7.184, 12.899, 8.477], [5.308, 10.11, 9.469], [12.869, 11.78, 0.566], [11.604, 5.862, 1.631], [4.652, 3.051, 3.708], [1.166, 0.646, 6.574], [4.532, 2.3, 7.095]], "S": [[8.937, 9.864, 0.896], [8.206, 12.339, 4.659], [5.863, 9.108, 11.441], [12.872, 0.414, 3.506], [11.026, 10.743, 7.831], [3.583, 12.154, 1.747], [9.609, 4.876, 1.45], [0.835, 5.263, 11.129], [2.842, 1.13, 8.075], [3.86, 3.866, 5.674], [9.071, 1.821, 13.366], [2.929, 9.909, 13.21], [6.461, 3.731, 0.026], [0.327, 2.651, 1.58], [11.681, 8.017, 2.014], [12.01, 4.928, 7.154], [6.899, 0.026, 2.101], [10.374, 2.681, 4.957], [6.716, 6.052, 10.059], [6.19, 0.43, 0.225], [11.458, 13.398, 4.734], [4.672, 9.024, 7.661], [6.884, 3.172, 3.67], [3.959, 4.643, 2.307], [10.282, 5.094, 10.299], [10.831, 2.557, 12.658], [11.055, 13.072, 0.358], [8.505, 3.962, 7.44], [5.452, 12.954, 7.035], [6.736, 9.145, 3.867], [12.15, 8.197, 9.934], [1.583, 6.582, 4.956], [1.122, 10.657, 8.218], [0.381, 2.644, 5.979], [3.881, 11.736, 9.904], [0.328, 0.294, 10.848], [12.999, 10.037, 13.028], [6.194, 7.098, 1.304], [12.978, 11.043, 2.619], [3.915, 6.011, 12.421], [12.354, 5.667, 13.344], [13.373, 1.996, 10.08], [6.974, 0.261, 10.356], [3.524, 1.246, 3.167], [5.1, 2.147, 0.1], [13.344, 13.441, 7.698], [3.074, 2.588, 11.078], [0.166, 0.894, 12.869], [5.921, 0.861, 6.035], [1.81, 12.866, 5.213], [0.179, 7.904, 4.351], [6.208, 10.885, 12.397], [10.708, 13.577, 10.624], [7.415, 10.762, 8.946], [1.127, 6.168, 1.286], [8.532, 6.814, 12.762], [9.891, 10.352, 11.401], [12.385, 4.883, 3.487], [5.614, 3.165, 8.795], [9.376, 7.44, 7.389], [8.941, 0.058, 7.541], [3.201, 8.761, 2.937], [7.063, 5.123, 4.3], [3.312, 5.741, 8.661], [7.712, 3.13, 12.361], [10.349, 9.601, 4.615], [2.173, 8.584, 10.368], [0.87, 13.138, 0.104]], "Sb": [[5.045, 6.701, 3.453], [1.624, 3.453, 9.327], [13.729, 11.475, 6.238], [8.905, 7.164, 10.187], [12.086, 10.665, 10.13], [11.641, 8.379, 7.498], [6.429, 5.271, 7.75], [10.311, 11.697, 3.242], [4.571, 9.926, 1.259], [10.108, 4.973, 12.731], [2.224, 8.426, 7.916], [9.356, 12.574, 12.379], [10.782, 8.715, 13.425], [0.81, 8.55, 2.007], [2.324, 4.152, 12.843], [9.084, 1.355, 9.623], [3.924, 12.006, 12.349], [11.86, 2.49, 6.895], [11.862, 2.449, 2.509], [4.967, 13.062, 3.517], [9.903, 5.189, 5.855], [8.202, 10.141, 5.682], [8.303, 7.919, 2.392], [1.156, 4.586, 3.155]]}}, "structure_relaxed_by_dft": {"cubic_cell_side_angstrom": 13.869, "positions_angstrom": {"Ge": [[2.673, 6.5, 10.498], [7.218, 12.978, 8.515], [5.352, 10.173, 9.507], [12.853, 11.934, 0.648], [11.647, 5.938, 1.652], [4.642, 2.932, 3.692], [1.127, 0.539, 6.642], [4.5, 2.305, 7.101]], "S": [[8.981, 9.899, 0.866], [8.242, 12.416, 4.798], [5.871, 9.112, 11.459], [12.985, 0.513, 3.551], [11.028, 10.786, 7.896], [3.7, 12.154, 1.7], [9.693, 4.884, 1.467], [0.857, 5.233, 11.082], [2.86, 1.027, 8.108], [3.81, 3.805, 5.611], [9.043, 1.895, 13.452], [2.936, 9.841, 13.309], [6.409, 3.646, 13.83], [0.661, 2.811, 1.918], [11.723, 8.081, 2.067], [12.004, 4.843, 7.147], [6.994, 13.861, 2.095], [10.41, 2.73, 4.772], [6.782, 6.088, 10.014], [6.199, 0.355, 0.239], [11.58, 13.52, 4.772], [4.79, 9.183, 7.56], [6.882, 3.056, 3.601], [3.992, 4.55, 2.264], [10.409, 5.209, 10.358], [10.743, 2.574, 12.614], [11.036, 13.215, 0.403], [8.472, 3.918, 7.356], [5.474, 13.008, 7.091], [6.805, 9.131, 3.88], [12.19, 8.29, 10.001], [1.656, 7.205, 5.695], [0.967, 10.353, 7.905], [0.345, 2.562, 6.1], [3.825, 11.718, 9.945], [0.321, 0.24, 11.02], [13.024, 10.176, 13.168], [6.233, 7.063, 1.282], [12.895, 11.122, 2.692], [4.006, 5.938, 12.16], [12.468, 5.678, 13.448], [13.49, 1.868, 10.064], [6.992, 0.35, 10.351], [3.551, 1.106, 3.154], [5.069, 2.037, 0.169], [13.453, 13.308, 7.797], [3.054, 2.405, 11.204], [0.106, 0.957, 13.016], [5.929, 0.869, 6.098], [1.721, 12.887, 5.171], [0.252, 8.195, 4.635], [6.204, 10.884, 12.436], [10.736, 13.697, 10.693], [7.454, 10.836, 9.038], [1.224, 6.411, 1.292], [8.563, 6.786, 12.825], [9.95, 10.456, 11.505], [12.508, 5.032, 3.52], [5.389, 3.374, 8.811], [9.434, 7.404, 7.464], [8.995, 0.037, 7.577], [3.327, 8.863, 3.12], [7.06, 4.982, 4.29], [3.141, 6.008, 8.372], [7.619, 3.049, 12.35], [10.418, 9.705, 4.68], [2.193, 8.634, 10.304], [0.806, 13.304, 0.246]], "Sb": [[5.162, 6.534, 3.425], [1.679, 3.199, 9.369], [13.606, 11.548, 6.025], [8.962, 7.229, 10.252], [12.087, 10.759, 10.195], [11.701, 8.44, 7.559], [6.484, 5.336, 7.702], [10.323, 11.804, 3.296], [4.636, 9.886, 1.271], [10.205, 5.029, 12.783], [2.455, 8.427, 7.846], [9.383, 12.685, 12.449], [10.911, 8.776, 13.539], [1.015, 8.731, 2.217], [2.37, 4.174, 12.796], [9.127, 1.407, 9.626], [3.904, 11.954, 12.42], [11.812, 2.412, 6.785], [12.001, 2.583, 2.593], [5.071, 13.034, 3.506], [9.92, 5.256, 5.87], [8.227, 10.179, 5.715], [8.36, 7.959, 2.35], [1.221, 4.806, 3.161]]}}, "run_times": ["melt and quench on a learned NEP in LAMMPS, and an anneal on PET-MAD-S 1.6, 6 runs (100 atoms): 1,100 to 1,342 s each on 4 vCPUs (AMD EPYC).", "r²SCAN+rVV10 relaxation in VASP, 6 runs (100 atoms): 721 to 1,921 s each on 16 vCPUs (AMD EPYC, Intel Xeon).", "r²SCAN response to a field in VASP, with no result, 2 runs: 128 to 155 s each on 16 vCPUs (AMD EPYC, Intel Xeon).", "r²SCAN+rVV10 elastic constants in VASP, with no result: 256 s on 16 vCPUs (Intel Xeon).", "HSE06 levels in VASP, 4 runs (100 atoms): 187 to 503 s each on 16 vCPUs (AMD EPYC, Intel Xeon).", "r²SCAN optical spectrum in VASP, 4 runs (100 atoms): 669 to 1,171 s each on 16 vCPUs (AMD EPYC).", "r²SCAN response to a field in VASP, 2 runs (100 atoms): 1,083 to 2,438 s each on 16 vCPUs (Intel Xeon).", "r²SCAN+rVV10 force constants in VASP, 2 runs (100 atoms): 383 to 719 s each on 16 vCPUs (Intel Xeon).", "r²SCAN+rVV10 elastic constants in VASP, 5 runs (100 atoms): 902 to 1,456 s each on 16 vCPUs (AMD EPYC, Intel Xeon)."]}